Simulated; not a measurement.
{"formula": "RhIrZn2", "space_group": "Fm-3m", "property": "relaxed structure and formation energy", "method": {"name": "r²SCAN", "program": "dft", "known_error": "On alloys and other crystals with few anions or none in our tests, it missed measured formation enthalpies by 0.05 eV per atom and volumes by 1.5% on average. Its competing phases and elements may have used any of our builds. Put on one zero, their energies agreed within 0.13 meV per atom in nine of ten, but about one magnetic run in fifty ended in another state."}, "notes": ["A learned potential took the relaxation's first steps, and DFT finished it. No distortion of lower symmetry was looked for, except any that an order of spins or orbitals brings, so the crystal may be unstable against one.", "The values with spin–orbit coupling rest on a further run, with no atom moved. All the others leave it out.", "The hull is built from a list of measured and predicted phases of these elements, in the same method. Most of those were relaxed by a learned potential and then loosely by DFT, which in a few left the potential's cell as it was.", "In our tests the cohesive energies of 22 transition metals missed by 0.4 eV per atom on average, and a compound carries its elements' errors in proportion.", "The states at the Fermi level are averaged over about 0.1 eV.", "The formation energy is relative to fcc Rh, fcc Ir and hcp Zn.", "Our list of phases has no other structure of this formula, so none was compared."], "structure": {"cell": {"a": 5.988}, "sites": [["Rh", "4a", 0, 0, 0], ["Ir", "4b", 0.5, 0.5, 0.5], ["Zn", "8c", 0.25, 0.25, 0.25]], "relaxed_in": "r²SCAN", "before_relaxation": {"source": "a calculated one from the Alexandria database", "space_group": "Fm-3m", "cell": {"a": 6.059}, "sites": [["Rh", "4a", 0, 0, 0], ["Ir", "4b", 0.5, 0.5, 0.5], ["Zn", "8c", 0.25, 0.25, 0.25]]}}, "values": {"formation_energy_eV_per_atom": -0.306, "energy_above_hull_meV_per_atom": 37, "cohesive_energy_eV_per_atom": 4.18, "band_gap_eV": 0.0, "states_at_fermi_level_per_eV_per_atom": 0.58, "unenhanced_sommerfeld_coefficient_mJ_per_K2_per_mol_of_atoms": 1.36, "density_g_per_cm3": 13.18, "volume_Å3_per_atom": 13.42, "magnetic_order": "none", "formation_energy_with_spin_orbit_eV_per_atom": -0.301, "band_gap_with_spin_orbit_eV": 0.0, "states_at_fermi_level_with_spin_orbit_per_eV_per_atom": 0.57, "dimensions_of_bonding": 3, "is_polar": false, "nearest_neighbours_Å": {"Ir–Zn": 2.59, "Rh–Zn": 2.59}, "neighbours": {"Rh": "8 Zn at 2.59 Å and 6 Ir at 2.99 Å", "Ir": "8 Zn at 2.59 Å and 6 Rh at 2.99 Å", "Zn": "4 Rh at 2.59 Å, 4 Ir at 2.59 Å and 6 Zn at 2.99 Å"}, "lowest_mixture_of_other_formulas": [{"formula": "Rh3Zn4", "space_group": "R-3", "share_of_atoms": 0.583, "formation_energy_eV_per_atom": -0.451, "structure_is_from": "Alexandria"}, {"formula": "IrZn", "space_group": "C2/m", "share_of_atoms": 0.25, "formation_energy_eV_per_atom": -0.24, "structure_is_from": "OQMD"}, {"formula": "Ir3Zn", "space_group": "Imm2", "share_of_atoms": 0.167, "formation_energy_eV_per_atom": -0.122, "structure_is_from": "OQMD"}], "energy_above_that_mixture_meV_per_atom": 37}, "notes_on_the_results": {"notes": ["No lower state came from starting with parallel or opposed spins."]}, "run_times": {"relaxation_and_ground_state": ["The learned potential PET-MAD, first guess at the structure, which DFT may not use (4 atoms): 11 s on 4 vCPUs (AMD EPYC).", "r²SCAN single point, 8 runs: from 3 s (4 atoms, 9×9×9 k-mesh, spin-polarised, light settings) to 16 s (8 atoms, 432 k-points, spin-polarised, light settings) on 4 vCPUs, summing to 54 s.", "r²SCAN relaxation, 2 runs (4 atoms): 6 s (9×9×9 k-mesh, 4 steps) and 12 s (16×16×16 k-mesh, 5 steps) on 4 vCPUs (Intel Xeon).", "r²SCAN single point with band energies (4 atoms, 9×9×9 k-mesh, bands at 145 k-points): 10 s on 4 vCPUs (Intel Xeon).", "r²SCAN single point with density of states (4 atoms, 14×14×14 k-mesh): 8 s on 4 vCPUs (Intel Xeon).", "r²SCAN+SOC single point with density of states (4 atoms, 14×14×14 k-mesh): 6 s on 16 vCPUs (AMD EPYC).", "Together these used 8.3 vCPU-minutes."]}}